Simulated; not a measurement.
{"formula": "Pb2HIO6", "space_group": "P1", "property": "orbital make-up of the electronic states", "method": {"name": "r²SCAN, with Löwdin's projections of the states", "program": "our DFT code", "known_error": "In our tests on 61 crystals, our DFT code and VASP agreed within 0.05 eV on a centre and 1 point on a share nine times in ten, but another choice of orbitals often changes a share by 10 to 60% of itself, and typically moves a centre by 0.1 eV, or by 0.3 for an early metal's d and 0.7 for a metal's p."}, "notes": ["Our DFT code projects the states on free atoms' orbitals, made orthogonal by Löwdin's method, and our own script averages over energy, so counts and shares are approximate.", "A shell's centre is the mean energy of the middle 80% of its filled states, over all its element's atoms, and its marks are the means around their 10% and 90% points. Its count includes its share of the bonds, so a formally empty shell has one too.", "What a shell has below the lowest energy that is counted, as in the 2s bands of N, O and F, is left out, so its count can be short.", "Energies are from the valence-band top, and states are counted down to −12 eV, or −17 for Pb 6s. A shell may have gaps between its marks, so its centre is a mean and needn't be a level. Weight in a distant band can pull a mark far out, and the centre too.", "The shares of the highest filled and the lowest empty state are means over any states that are degenerate with them. Those within 0.3 eV can differ, since a flatter band nearby can outweigh that state.", "The rest of the states lies in shells that aren't named, such as most elements' outer s, or in no orbital, as between the atoms.", "These states are calculated without spin–orbit coupling, which would split I 5p and Pb 6p.", "The remaining notes are on the crystal's structure and ground state.", "The gap in r²SCAN is typically 20 to 30% too narrow, by our tests."], "structure": {"cell": {"a": 5.502, "b": 5.826, "c": 5.92, "alpha": 61.74, "beta": 62.63, "gamma": 64.14}, "sites": [["Pb", "1a", 0, 0, 0], ["Pb", "1a", 0.4646, 0.5318, 0.4948], ["H", "1a", 0.6634, 0.5898, 0.9014], ["I", "1a", 0.275, 0.3155, 0.1517], ["O", "1a", 0.0512, 0.5481, 0.3554], ["O", "1a", 0.0523, 0.525, 0.9182], ["O", "1a", 0.0815, 0.0584, 0.3615], ["O", "1a", 0.4815, 0.6169, 0.8881], ["O", "1a", 0.5261, 0.1376, 0.8997], ["O", "1a", 0.5406, 0.1582, 0.3313]], "relaxed_in": "r²SCAN", "starting_structure": "a calculated one from the Alexandria database"}, "values": {"filled_shells": {"Pb 6s": {"electrons_per_atom": 1.9, "centre_eV": -5.12, "lower_mark_eV": -7.2, "upper_mark_eV": -0.4}, "Pb 6p": {"electrons_per_atom": 0.9, "centre_eV": -2.78, "lower_mark_eV": -5.7, "upper_mark_eV": -0.9}, "H 1s": {"electrons_per_atom": 0.3, "centre_eV": -6.4, "lower_mark_eV": -9.1, "upper_mark_eV": -3.6}, "I 5p": {"electrons_per_atom": 1.5, "centre_eV": -5.86, "lower_mark_eV": -7.4, "upper_mark_eV": -4.8}, "O 2p": {"electrons_per_atom": 4.9, "centre_eV": -2.38, "lower_mark_eV": -6.3, "upper_mark_eV": -0.5}}, "shares_within_0.3_eV_of_the_valence_band_top_percent": {"O 2p": 75, "Pb 6s": 19, "Pb 6p": 3, "the rest": 2}, "shares_within_0.3_eV_of_the_conduction_band_bottom_percent": {"O 2p": 58, "Pb 6p": 3, "H 1s": 2, "I 5p": 1, "Pb 6s": 1, "the rest": 35}, "shares_of_the_highest_filled_state_percent": {"O 2p": 72, "Pb 6s": 23, "Pb 6p": 3, "the rest": 1}, "shares_of_the_lowest_empty_state_percent": {"O 2p": 58, "H 1s": 3, "Pb 6p": 1, "I 5p": 1, "Pb 6s": 1, "the rest": 36}}, "ground_state": {"method": "r²SCAN", "program": "our DFT code", "energy_above_hull_meV_per_atom": 23, "magnetic_order": "none"}, "run_times": {"this_property": ["Our DFT code, r²SCAN single point with density of states (10 atoms, 150 k-points, 1,452-point k-mesh for the density of states): 1.7 min on 16 vCPUs (Intel Xeon)."]}}